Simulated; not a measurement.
{"material": "amorphous SiO₂/largely crystalline HfO₂ with an oxide layer of 75% P and 25% Dy", "family": "dipole layers between amorphous silica and largely crystalline hafnia", "design": {"dopant": "Dy", "codopant": "P", "share": 75}, "added_cations_1e14_per_cm2": {"Dy": 1.81, "P": 5.44}, "method": "Learned potentials made this structure. NEP89 quenched the two films, and PET-MAD relaxed them, and then, with every mass set to 25 u, melted the middle of the stack at 5000 K, held it at 3200 K for 4.5 ps, cooled it to 1400 K in 9 ps and then to 100 K, and relaxed it. r²SCAN in our DFT code at 500 eV (PAW, Γ point, dipole correction) then relaxed it for up to 12 steps, towards 0.12 eV/Å. Atoms tagged 0 stayed where the potentials put them, and those tagged 2 moved as one body. The undoped stacks' and crystalline oxides' values were calculated beforehand in our DFT code, with the same PAW files. A threshold shift is the vacuum step of a blank, which is the same stack with a layer of HfO₂, less this stack's. The learned potential is poor for open 4f shells, so it melted Y in place of Dy, and only the DFT relaxation tells the two apart. There Dy is trivalent, with its 4f electrons held in the core, so their levels are left out of the gap. In trials with P alone, no chain of bonds joined the silica to the hafnia in 3 of 16 cells. The shift of such a cell is that of two separate faces with the oxide between them, and not of a bonded gate stack.", "check_against_measurements": "This method missed its check: for six elements, differences between mean shifts were 0.32 V off, where 0.25 was allowed and predicting no change gives 0.44. That supports a large change's direction, and not its size. The other quantities are unchecked. Measured with Dy alone, in other stacks: about −0.25 V from a 1 nm cap, of which an unknown share reached the interface (Van Elshocht et al., Journal of Vacuum Science and Technology B 27, 209, 2009). No measured shift was compared for P.", "limits": "There is no silicon channel, gate metal or fixed charge, and the layer was put at the interface by hand. The potentials have no explicit long-range electrostatics. PET-MAD's energies favour large dipoles more than r²SCAN's do, so it probably exaggerates differences between layers. The slab's free faces can set its gap. The melt's height is fixed by an assumed volume for each oxide, which the added thickness mostly repeats.", "note": "This is one small glass. Its step scatters from glass to glass by 0.6 to 1.2 V, depending on the layer, so only the mean of many is a prediction. A state's shares are as our DFT code divides it among the atoms, and another division would give other shares.", "caution": "Some of these results are doubtful; see the notes after them.", "zero_of_the_shifts": "The blank only adds HfO₂ to HfO₂, which should shift nothing, yet its vacuum step lies 0.26 ± 0.05 V from that of the stack with no layer, for an unknown cause. So the zero of these shifts is unsure by about that much, and those from the blank were mostly more negative than the measured ones.", "threshold_shift_of_all_cells_V": {"mean": -0.463, "standard_error": 0.103, "cells": 126, "mean_from_the_stack_with_no_layer": -0.189}, "r2SCAN": {"vacuum_step_hafnia_less_silica_eV": -1.939, "slab_gap_eV": 3.899, "highest_filled_state_shares": {"O": 0.94, "Si": 0.01, "Hf": 0.02, "P": 0.01, "Dy": 0.01}, "lowest_empty_state_shares": {"O": 0.39, "Si": 0.0, "Hf": 0.61, "P": 0.0, "Dy": 0.0}, "threshold_shift_V": 0.414, "largest_force_left_eV_per_angstrom": 0.091, "dopants": {"Dy": {"effective_coordination_number": 6.0, "oxygen_bond_angstrom": 2.291, "share_of_its_oxygens_on_Si": 0.0, "share_of_its_oxygens_on_Hf": 0.75}, "P": {"effective_coordination_number": 3.9, "oxygen_bond_angstrom": 1.536, "share_of_its_oxygens_on_Si": 0.18, "share_of_its_oxygens_on_Hf": 0.55}}, "Si_O_Si_bridges": 45, "oxygens_on_one_Si": 6, "O_O_bonds": 0}, "structure_from_the_learned_potentials": {"cell_angstrom": [10.5, 10.5, 30.0], "elements": "O Si Si O O O Si O O O O Si O Si Si O Si Si O O O Si Si O O O O O O O O O Si O O O Si Si O O O Si O O O O Si O Si O Si O O O O Si O O Si Si O O Si Si O O Si O Si O O O Hf O O Hf O O Hf O O O Hf Hf Hf O O Hf O O Hf O O Hf O O O Hf O O O O O O Hf Hf O O O O O O O O O O O Hf Hf O O O O O O Hf Hf O O Hf O O Hf Hf Hf O O O O Hf O Hf Hf Hf O O P O O O O O P O P O O Dy P P O O O O O P O Dy O O", "tags": "11011110011110101111101110110111100101000000001100000110011111001001000012212211222112212211122211111112211121121222122111212212221122222111122111111111111111111111111111", "positions_angstrom": [[1.292, 2.475, 9.735], [1.657, 8.029, 9.399], [0.545, 3.571, 8.838], [10.294, 2.326, 12.076], [0.052, 4.673, 9.92], [7.617, 2.365, 11.764], [5.014, 2.328, 13.727], [4.433, 6.752, 5.251], [5.133, 9.379, 5.747], [8.396, 9.316, 10.667], [4.843, 5.501, 9.461], [10.046, 6.109, 10.445], [8.7, 0.274, 12.899], [8.955, 9.348, 6.888], [5.253, 10.098, 12.158], [5.259, 4.156, 5.307], [9.549, 6.724, 13.419], [8.093, 9.341, 12.276], [1.225, 9.203, 13.019], [5.416, 2.089, 10.121], [8.65, 8.02, 12.993], [8.358, 6.497, 8.141], [2.254, 9.75, 11.942], [5.304, 3.378, 12.494], [0.46, 4.111, 14.358], [4.256, 7.725, 7.688], [8.621, 6.384, 9.725], [10.094, 6.089, 12.038], [6.817, 6.023, 8.065], [5.517, 0.963, 13.039], [10.491, 7.302, 14.548], [6.512, 9.2, 12.603], [5.91, 0.694, 9.418], [9.848, 2.943, 7.864], [9.446, 10.3, 8.102], [3.784, 9.556, 12.463], [4.066, 5.213, 5.685], [0.73, 1.576, 10.975], [5.896, 3.523, 7.717], [5.955, 1.586, 5.792], [10.474, 4.151, 5.574], [6.244, 3.152, 6.171], [1.408, 8.662, 7.924], [2.59, 8.597, 5.684], [10.284, 9.016, 5.962], [8.441, 7.936, 7.461], [6.266, 3.025, 11.161], [10.169, 0.566, 10.327], [6.064, 0.06, 6.405], [7.864, 3.404, 5.985], [1.165, 8.214, 6.391], [2.559, 4.74, 5.237], [1.379, 4.453, 7.74], [7.528, 0.844, 9.367], [1.988, 0.849, 11.654], [1.242, 4.994, 6.189], [0.971, 6.608, 6.22], [2.573, 6.694, 9.323], [8.854, 1.906, 12.691], [8.877, 10.478, 9.61], [5.386, 10.145, 10.527], [6.811, 4.192, 10.168], [9.262, 3.897, 6.649], [3.867, 6.323, 8.478], [2.218, 9.093, 10.447], [5.434, 0.229, 7.905], [4.122, 8.143, 6.09], [0.283, 7.449, 9.948], [6.134, 4.733, 8.778], [9.126, 5.378, 7.291], [7.634, 10.082, 6.248], [3.843, 5.244, 7.284], [3.798, 2.069, 18.874], [5.617, 7.658, 22.946], [5.616, 10.382, 22.752], [0.585, 2.372, 19.472], [9.116, 7.658, 22.944], [7.368, 5.172, 24.707], [0.473, 9.216, 14.937], [7.922, 1.101, 17.372], [9.119, 10.381, 22.753], [0.366, 2.731, 24.757], [9.116, 3.879, 24.334], [9.106, 5.322, 20.5], [7.241, 2.24, 19.216], [3.866, 5.172, 24.708], [9.115, 2.407, 22.944], [3.892, 7.467, 19.604], [3.866, 7.98, 24.759], [7.366, 2.73, 24.763], [9.318, 10.334, 20.608], [0.418, 9.166, 20.239], [0.16, 5.742, 17.294], [9.118, 9.128, 24.336], [0.367, 7.98, 24.759], [0.367, 10.423, 24.71], [2.03, 1.003, 19.092], [1.924, 5.107, 20.675], [9.191, 6.937, 19.252], [5.496, 0.712, 18.837], [7.58, 3.815, 20.543], [7.246, 6.306, 20.979], [5.31, 3.106, 19.818], [0.366, 5.173, 24.708], [2.117, 3.878, 24.334], [7.643, 8.058, 18.887], [3.927, 5.97, 21.105], [6.997, 6.634, 17.492], [7.366, 10.421, 24.71], [3.91, 0.956, 20.956], [6.674, 3.308, 17.44], [9.118, 5.132, 22.75], [0.458, 3.226, 17.612], [2.117, 10.381, 22.753], [5.617, 5.132, 22.751], [5.617, 2.407, 22.947], [7.139, 1.099, 20.999], [5.617, 3.879, 24.334], [7.366, 6.543, 23.234], [2.879, 9.02, 18.82], [0.513, 1.048, 21.174], [0.347, 6.329, 21.177], [2.117, 2.406, 22.945], [0.195, 3.929, 20.636], [3.867, 2.731, 24.76], [3.866, 1.292, 23.236], [5.814, 4.825, 20.698], [7.367, 7.98, 24.761], [2.116, 5.132, 22.751], [2.117, 9.128, 24.335], [9.209, 1.528, 19.493], [3.878, 8.839, 21.114], [0.366, 6.542, 23.233], [5.618, 9.128, 24.336], [0.365, 1.292, 23.234], [2.116, 7.658, 22.943], [3.866, 10.422, 24.711], [3.445, 0.987, 16.912], [3.586, 1.947, 14.46], [2.224, 10.112, 20.584], [2.529, 3.431, 19.71], [7.366, 1.292, 23.236], [3.866, 6.543, 23.233], [5.614, 10.129, 20.661], [9.096, 9.508, 18.309], [8.734, 2.826, 14.064], [9.524, 4.111, 14.581], [7.62, 9.168, 20.58], [5.454, 5.16, 16.264], [5.754, 3.0, 15.094], [1.701, 0.486, 15.099], [8.988, 4.316, 18.578], [5.554, 6.228, 17.418], [5.164, 5.705, 18.84], [8.337, 10.195, 17.056], [1.264, 8.652, 16.546], [4.202, 3.29, 17.194], [0.68, 7.751, 18.334], [5.52, 3.578, 16.528], [9.993, 4.413, 17.404], [4.515, 7.301, 17.146], [4.104, 10.033, 15.171], [9.206, 10.004, 15.826], [7.068, 9.273, 17.068], [9.099, 4.078, 16.128], [3.157, 0.718, 15.392], [8.737, 5.379, 14.048], [4.703, 9.593, 17.256], [5.618, 8.526, 19.22], [2.214, 6.406, 19.192]]}, "structure_after_r2SCAN": {"cell_angstrom": [10.5, 10.5, 30.0], "elements": "O Si Si O O O Si O O O O Si O Si Si O Si Si O O O Si Si O O O O O O O O O Si O O O Si Si O O O Si O O O O Si O Si O Si O O O O Si O O Si Si O O Si Si O O Si O Si O O O Hf O O Hf O O Hf O O O Hf Hf Hf O O Hf O O Hf O O Hf O O O Hf O O O O O O Hf Hf O O O O O O O O O O O Hf Hf O O O O O O Hf Hf O O Hf O O Hf Hf Hf O O O O Hf O Hf Hf Hf O O P O O O O O P O P O O Dy P P O O O O O P O Dy O O", "tags": "11011110011110101111101110110111100101000000001100000110011111001001000012212211222112212211122211111112211121121222122111212212221122222111122111111111111111111111111111", "positions_angstrom": [[1.31, 2.451, 9.69], [1.68, 8.015, 9.375], [0.545, 3.571, 8.838], [10.356, 2.258, 12.012], [0.063, 4.673, 9.913], [7.707, 2.353, 11.674], [5.192, 2.254, 13.596], [4.433, 6.752, 5.251], [5.133, 9.379, 5.747], [8.428, 9.254, 10.641], [4.848, 5.502, 9.464], [10.072, 6.118, 10.423], [8.71, 0.23, 12.831], [8.955, 9.348, 6.888], [5.347, 10.013, 12.083], [5.259, 4.156, 5.307], [9.603, 6.669, 13.394], [8.141, 9.272, 12.25], [1.328, 9.094, 12.854], [5.461, 2.052, 10.1], [8.724, 7.983, 13.004], [8.358, 6.497, 8.141], [2.36, 9.725, 11.824], [5.401, 3.364, 12.424], [0.573, 4.101, 14.029], [4.256, 7.725, 7.688], [8.646, 6.399, 9.719], [10.125, 6.057, 12.009], [6.817, 6.023, 8.065], [5.675, 0.91, 12.873], [10.593, 7.197, 14.508], [6.563, 9.085, 12.569], [5.955, 0.664, 9.396], [9.848, 2.943, 7.864], [9.446, 10.3, 8.102], [3.862, 9.531, 12.394], [4.066, 5.213, 5.685], [0.791, 1.521, 10.915], [5.896, 3.523, 7.717], [5.955, 1.586, 5.792], [10.474, 4.151, 5.574], [6.244, 3.152, 6.171], [1.408, 8.662, 7.924], [2.59, 8.597, 5.684], [10.284, 9.016, 5.962], [8.441, 7.936, 7.461], [6.344, 3.0, 11.095], [10.238, 0.47, 10.316], [6.064, 0.06, 6.405], [7.864, 3.404, 5.985], [1.165, 8.214, 6.391], [2.559, 4.74, 5.237], [1.379, 4.453, 7.74], [7.572, 0.82, 9.374], [2.065, 0.82, 11.593], [1.242, 4.994, 6.189], [0.971, 6.608, 6.22], [2.556, 6.658, 9.303], [8.912, 1.845, 12.606], [8.91, 10.435, 9.613], [5.469, 10.063, 10.463], [6.862, 4.184, 10.126], [9.262, 3.897, 6.649], [3.867, 6.323, 8.478], [2.342, 9.099, 10.332], [5.434, 0.229, 7.905], [4.122, 8.143, 6.09], [0.315, 7.476, 9.986], [6.134, 4.733, 8.778], [9.126, 5.378, 7.291], [7.634, 10.082, 6.248], [3.843, 5.244, 7.284], [4.231, 1.867, 18.665], [6.081, 7.435, 22.655], [6.08, 10.158, 22.461], [1.018, 2.184, 19.207], [9.58, 7.434, 22.653], [7.832, 4.949, 24.416], [0.792, 9.058, 14.802], [8.309, 0.955, 17.171], [9.583, 10.158, 22.462], [0.83, 2.508, 24.466], [9.58, 3.656, 24.043], [9.565, 5.127, 20.226], [7.687, 2.071, 18.971], [4.329, 4.949, 24.416], [9.578, 2.184, 22.653], [4.352, 7.28, 19.324], [4.33, 7.757, 24.468], [7.83, 2.507, 24.471], [9.762, 10.133, 20.316], [0.86, 8.957, 19.958], [0.648, 5.496, 17.084], [9.582, 8.905, 24.045], [0.831, 7.757, 24.468], [0.831, 10.2, 24.418], [2.455, 0.813, 18.855], [2.39, 4.913, 20.388], [9.625, 6.736, 18.951], [5.906, 0.498, 18.574], [8.031, 3.632, 20.294], [7.711, 6.117, 20.704], [5.759, 2.908, 19.601], [0.829, 4.95, 24.416], [2.581, 3.655, 24.043], [8.086, 7.864, 18.606], [4.391, 5.771, 20.821], [7.444, 6.484, 17.155], [7.83, 10.198, 24.418], [4.352, 0.752, 20.689], [7.064, 3.152, 17.224], [9.582, 4.909, 22.459], [0.852, 2.973, 17.313], [2.581, 10.158, 22.461], [6.081, 4.909, 22.46], [6.081, 2.184, 22.656], [7.597, 0.884, 20.72], [6.081, 3.656, 24.043], [7.83, 6.32, 22.942], [3.343, 8.839, 18.544], [0.96, 0.834, 20.894], [0.812, 6.141, 20.871], [2.581, 2.183, 22.653], [0.658, 3.735, 20.385], [4.33, 2.508, 24.469], [4.33, 1.069, 22.944], [6.27, 4.645, 20.413], [7.831, 7.757, 24.47], [2.58, 4.909, 22.46], [2.581, 8.905, 24.044], [9.654, 1.343, 19.244], [4.329, 8.63, 20.843], [0.83, 6.319, 22.942], [6.081, 8.905, 24.045], [0.829, 1.069, 22.943], [2.58, 7.435, 22.652], [4.33, 10.199, 24.419], [3.823, 0.849, 16.744], [3.785, 1.882, 14.349], [2.659, 9.898, 20.302], [2.955, 3.24, 19.441], [7.83, 1.069, 22.944], [4.33, 6.32, 22.942], [6.067, 9.915, 20.374], [9.503, 9.344, 18.046], [8.834, 2.773, 13.97], [9.668, 4.048, 14.398], [8.067, 8.965, 20.304], [5.858, 4.982, 15.998], [6.063, 2.767, 14.937], [2.003, 0.337, 14.999], [9.451, 4.097, 18.368], [6.001, 6.074, 17.122], [5.65, 5.543, 18.554], [8.717, 10.058, 16.829], [1.711, 8.428, 16.313], [4.586, 3.168, 17.033], [1.133, 7.508, 18.092], [5.89, 3.417, 16.337], [10.427, 4.197, 17.167], [4.958, 7.145, 16.871], [4.429, 9.955, 14.954], [9.579, 9.926, 15.594], [7.464, 9.133, 16.807], [9.43, 3.956, 15.971], [3.458, 0.602, 15.246], [8.797, 5.314, 14.01], [5.107, 9.43, 16.991], [6.073, 8.328, 18.951], [2.693, 6.208, 18.907]]}, "notes_on_the_results": {"known_limit": "Where our DFT code holds a lanthanide's 4f shell in the core, it uses pslibrary's PAW files with an added f projector. That projector was set by agreement with VASP, so a repeat in VASP isn't wholly independent. "}, "run_times": ["melt and quench of 2 cells with the learned potential PET-MAD, 64 runs (170 atoms): 3,767 to 6,128 s each on 4 vCPUs (AMD EPYC).", "r²SCAN relaxation in our DFT code, 128 runs (170 atoms): 126 to 942 s each on 16 vCPUs (AMD EPYC, Intel Xeon).", "HSE06 single point in our DFT code, 4 runs (170 atoms): 458 to 932 s each on 16 vCPUs (AMD EPYC, Intel Xeon)."]}